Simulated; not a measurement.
{"property": "hyperfine couplings of a paramagnetic defect, as ESR and ENDOR would see them", "host": "wurtzite AlN", "formula": "AlN", "defect": "Hf on a site of Al next to Si on a site of Al", "symbol": "Hf_Al–Si_Al", "charge": -1, "spin_S": "1/2", "method": "Every coupling is calculated by DFT, and not measured, in the plane-wave PAW program VASP 6.6.1 (a patched build), with the tensors as in Szász, Hornos, Marsman and Gali (Phys. Rev. B 88, 075202). Each is under its method's name: the screened hybrid HSE06; DD-PBE0, an unscreened hybrid with a share of 1/ε∞ = 0.236 of exact exchange (with ε∞ from r²SCAN in our DFT code); the meta-GGA r²SCAN; or the GGA PBEsol. With less exact exchange a trapped carrier tends to spread further. The cell has 160 sites, on r²SCAN's lattice from our DFT code, with the Γ point alone, a cutoff of 400 eV and the PAW files Al_GW, Hf_sv, N and Si_GW. The starting structure and the spin came from an earlier search over sites, shapes and spins, in r²SCAN and HSE06 in our DFT code. HSE06 relaxed it at that spin, aiming at forces under 0.05 eV/Å. Each method was then made self-consistent at that one structure and spin, from HSE06's orbitals. To show the one k-point's error, which is probably smaller in the hybrids, PBEsol was also run on a 2×2×2 Monkhorst–Pack mesh. The contact term includes VASP's perturbative term for the core's polarisation at N, which VASP finds with a GGA's potential in every method. It leaves out the frozen core's polarisation at Al, Hf and Si. No quadrupole coupling is given for Hf, as the field gradient there depends too much on the PAW file or on spin–orbit coupling. The calculation is scalar-relativistic, with no spin–orbit coupling, and so has no g shift and no orbital term. It has no vibrations either. Nuclear spins, moments and abundances are from EasySpin's table, after Stone (IAEA INDC(NDS)-0658 and 0650).", "lab_check": "Couplings of a host's own d metal, or of a guest like it, with spin in its d shell are hardly checked, and may be as poor as those of other transition metals. For transition-metal guests' own nuclei, the method missed its check against 28 measured couplings: HSE06's median error in a coupling's size was 39%, with 8 within 30%. DD-PBE0's was 39%, r²SCAN's 51% and PBEsol's 48%. Even the 16 d³ and d⁵ ions of V to Fe, which have little orbital moment, were all too small in size in HSE06, by 30 to 57%. The 5 d⁷ and d⁸ ions of Co, Ni and Cu, whose orbital term is left out, were all too large, by 15 to 216%. For nuclei other than transition-metal guests' own, the method passed its check against 73 measured couplings of 45 centres: HSE06's median error in a coupling's size was 7%, with 65 within 30%. DD-PBE0's was 7%, r²SCAN's 10% and PBEsol's 19%. HSE06's median error in 16 measured quadrupole couplings' sizes was 8%, and 58 of 71 centres had the point group of their source's model. Signs weren't checked, and many of the measured values were read from abstracts or from others' tables. Another 8 measured centres have no finished calculation.", "known_error": "In tests in HSE06 on a few centres, the largest coupling of the atom with the most spin changed by up to 7% in a cell twice as large (5 centres, in SiC, AlN, Si₃N₄ and HfO₂), by up to 3% with a higher cutoff and finer grids (9 centres), and by under 1% when relaxed further (10). In the first two of those tests, weaker couplings changed by up to 11% and 6%. All of those were at the Γ point. For five more centres in smaller cells of InGaZnO₄, In₂O₃ and ZnO, three of them at a mean-value point, the higher cutoff and finer grids changed none by over 4%. In narrower gaps the spin reaches further, and the errors are larger: for Se⁺ in Si, in PBEsol, 512 sites on a mesh changed the nearest Si's coupling by about 20%, and a weaker one by over a factor of two. Each PAW file was tested on a few small radicals or free ions, against all-electron X2C in PySCF in the same functional, with the coupling's operator by our own code. Each isotope below has VASP's error in a for the worst test with s-like spin, and for the worst with pure p or d spin, whose a comes from polarisation alone, where there was such a test. Those errors are percentages of the all-electron HSE06 value, and a positive one lies on the side away from zero. With p or d spin, much of r²SCAN's and PBEsol's difference from HSE06 in a is this error in the core's treatment, so b and the atoms' spins compare the functionals more fairly. The field gradients weren't tested in that way. Quadrupole couplings of B, Zn, Ga, Ge and In may be somewhat off. Searching 61 defects again, with three times the random moves, found a lower state at 7 of their 183 stable charges (4%).", "definitions": "Couplings are for H = S·A·I, with the state's whole spin S, and include the sign of the isotope's magnetic moment. The isotropic part a is the contact term. The axial part b is half of the dipolar principal value of largest size, so an axial tensor has a + 2b along its axis and a − b across it. At g = 2, 28.0 MHz splits a line by 1 mT. Vzz is the electric field gradient's principal value of largest size, and η is |Vxx − Vyy|/|Vzz|. In the methods other than HSE06, b and Vzz are from the principal values whose axes lie nearest to HSE06's. An atom's spin is the net spin, in electrons, of all the space that is nearer to it than to any other atom, so a vacancy's is shared among its neighbours. The parts by angular momentum are those within its PAW sphere, which misses much of a diffuse orbital and can take in some of a neighbour's. Places are in Å from the defect's middle. They and the axes are in the Cartesian frame of the primitive cell below. A small v is a vacancy.", "notes": ["Spin lies in the d shell of Hf. Except in high-spin d⁵ and octahedral d³, the missing orbital term can change its couplings by up to a factor of three, or even their sign.", "The quadrupole coupling of Al may be somewhat too small, through its PAW file."], "structure_in_HSE06": {"in_words": "One Hf lies 0.40 Å from a 4-fold site of Al, with 5 N at 2.00 to 2.93 Å and 1 Si at 2.58 Å. One Si lies on a 4-fold site of Al, with 3 N at 1.85 to 1.87 Å and 1 Hf at 2.58 Å. Those two atoms are 2.58 Å apart. Of the host's other atoms, these have drawn together: Al–N from 3.08 to 1.96 Å.", "atoms_as_element_x_y_z_spin": ["Hf 0.60 -0.35 1.09 0.37", "Si -0.60 0.35 -1.09 0.16", "N 0.88 -0.51 -1.82 0.04", "N -2.20 -0.40 -1.71 0.02", "N -0.75 2.11 -1.71 0.02", "N -1.03 0.60 1.74 0.01", "N 2.49 0.51 0.75 0.04", "N 0.81 -2.42 0.75 0.04", "N 0.83 -0.48 3.38 0.01"]}, "spin_on_all_atoms_by_element": {"HSE06": {"Al": 0.2, "Hf": 0.37, "N": 0.27, "Si": 0.16}, "DD-PBE0": {"Al": 0.2, "Hf": 0.37, "N": 0.27, "Si": 0.16}, "r²SCAN": {"Al": 0.19, "Hf": 0.36, "N": 0.29, "Si": 0.16}, "PBEsol": {"Al": 0.22, "Hf": 0.34, "N": 0.28, "Si": 0.16}, "PBEsol on the mesh": {"Al": 0.22, "Hf": 0.34, "N": 0.29, "Si": 0.16}}, "isotopes": {"²⁹Si": {"I": "1/2", "γ/2π_MHz/T": -8.465, "natural_abundance_percent": 4.6832, "tests_on_radicals": {"with s-like spin": {"all_electron_a_in_HSE06_MHz": -416, "VASP's_error_percent": {"HSE06": 1, "r²SCAN": -5, "PBEsol": 2}}, "with pure p spin": {"all_electron_a_in_HSE06_MHz": -145, "VASP's_error_percent": {"HSE06": 3, "r²SCAN": -15, "PBEsol": 8}}, "VASP's_error_in_b_in_HSE06_percent": -1}}, "¹⁷⁷Hf": {"I": "7/2", "γ/2π_MHz/T": 1.728, "Q_barn": 3.37, "natural_abundance_percent": 18.6, "tests_on_radicals": {"with pure d spin": "none", "with s-like spin": {"all_electron_a_in_HSE06_MHz": 511, "VASP's_error_percent": {"HSE06": 10, "r²SCAN": 10, "PBEsol": 12}}, "VASP's_error_in_b_in_HSE06_percent": -7}}, "²⁷Al": {"I": "5/2", "γ/2π_MHz/T": 11.103, "Q_barn": 0.1466, "natural_abundance_percent": 100.0, "tests_on_radicals": {"with s-like spin": {"all_electron_a_in_HSE06_MHz": 640, "VASP's_error_percent": {"HSE06": -1, "r²SCAN": -5, "PBEsol": 0}}, "with pure p spin": {"all_electron_a_in_HSE06_MHz": -118, "VASP's_error_percent": {"HSE06": 4, "r²SCAN": 11, "PBEsol": -4}}, "VASP's_error_in_b_in_HSE06_percent": 0}}, "¹⁴N": {"I": "1", "γ/2π_MHz/T": 3.078, "Q_barn": 0.02044, "natural_abundance_percent": 99.632, "tests_on_radicals": {"with s-like spin": {"all_electron_a_in_HSE06_MHz": 127, "VASP's_error_percent": {"HSE06": 2, "r²SCAN": 13, "PBEsol": 5}}, "with pure p spin": {"all_electron_a_in_HSE06_MHz": 26.2, "VASP's_error_percent": {"HSE06": 6, "r²SCAN": 67, "PBEsol": 22}}, "VASP's_error_in_b_in_HSE06_percent": 3}}}, "about_the_shells": "No symmetry was imposed on the runs. The approximate point group has those of the crystal's operations that keep the nearby atoms within 0.07 Å (0.2 Å in a flexible network, if its bonds match), and the main spins and their couplings within 15%, in HSE06 or on a mesh if one was run. Spins and tensors are averaged over it, since the supercell and its k-point often have less symmetry than the defect. Where they split like nuclei by more than that, the group found is too low. A shell is the nuclei of one element that lie about as far from the defect's middle and whose principal values match within about 5% of the largest, by symmetry or by chance. Its values are their mean, and its place, neighbours and axis are those of one of them. Only the defect's own atoms, those with the most spin and the most strongly coupled are given, and none that lies nearly as close to the defect's image in the next cell. The values are for one frozen structure, whose spin can be gathered on fewer atoms than ESR finds. A real centre that hops or tunnels between like distortions shows their average, and one on another of the host's sites may differ.", "approximate_point_group": "Cs", "shells": [{"nucleus": "²⁹Si", "count": 1, "role": "the defect's own", "place_Å": "-0.60 0.35 -1.09", "from_the_nearest_atom_with_the_most_spin_Å": 2.58, "neighbours": "3 N at 1.85 to 1.87 Å and 1 Hf at 2.58 Å", "spin_on_each_atom": {"HSE06": 0.161, "DD-PBE0": 0.161, "r²SCAN": 0.158, "PBEsol": 0.16, "PBEsol on the mesh": 0.158}, "spin_in_its_sphere_in_HSE06": {"s": -0.012, "p": 0.016, "d": 0.022}, "isotropic_a_MHz": {"HSE06": 126, "DD-PBE0": 125, "r²SCAN": 153, "PBEsol": 77.1, "PBEsol on the mesh": 78.5}, "axial_b_MHz": {"HSE06": -10.8, "DD-PBE0": -10.8, "r²SCAN": -12.1, "PBEsol": -9.86, "PBEsol on the mesh": -9.79}, "principal_values_in_HSE06_MHz": [144, 130, 104], "axis_of_b_in_HSE06": "0.50 0.87 0.00"}, {"nucleus": "¹⁷⁷Hf", "count": 1, "role": "the defect's own and the one with the most spin in HSE06", "place_Å": "0.60 -0.35 1.09", "neighbours": "5 N at 2.00 to 2.93 Å and 1 Si at 2.58 Å", "spin_on_each_atom": {"HSE06": 0.37, "DD-PBE0": 0.367, "r²SCAN": 0.363, "PBEsol": 0.338, "PBEsol on the mesh": 0.34}, "spin_in_its_sphere_in_HSE06": {"s": 0.002, "p": 0.004, "d": 0.273}, "isotropic_a_MHz": {"HSE06": -15.1, "DD-PBE0": -14.4, "r²SCAN": -7.46}, "axial_b_MHz": {"HSE06": -8.69, "DD-PBE0": -8.82, "r²SCAN": -7.49, "PBEsol": -8.57, "PBEsol on the mesh": -8.58}, "principal_values_in_HSE06_MHz": [-32.5, -9.04, -3.84], "axis_of_b_in_HSE06": "0.77 -0.44 -0.46"}, {"nucleus": "²⁷Al", "count": 2, "place_Å": "2.37 -3.18 1.41", "from_the_nearest_atom_with_the_most_spin_Å": 3.36, "neighbours": "4 N at 1.86 to 1.89 Å", "spin_on_each_atom": {"HSE06": 0.007, "DD-PBE0": 0.007, "r²SCAN": 0.008, "PBEsol": 0.008, "PBEsol on the mesh": 0.008}, "spin_in_its_sphere_in_HSE06": {"s": 0.003, "p": 0.003, "d": 0.001}, "isotropic_a_MHz": {"HSE06": 25.1, "DD-PBE0": 25.3, "r²SCAN": 26.4, "PBEsol": 26.8, "PBEsol on the mesh": 23.7}, "axial_b_MHz": {"HSE06": 1.42, "DD-PBE0": 1.42, "r²SCAN": 1.47, "PBEsol": 1.36, "PBEsol on the mesh": 1.44}, "principal_values_in_HSE06_MHz": [27.9, 23.9, 23.5], "axis_of_b_in_HSE06": "0.90 -0.42 0.07", "quadrupole_coupling_eQVzz/h_MHz": {"HSE06": -2.08, "DD-PBE0": -2.08, "r²SCAN": -2.01, "PBEsol": -1.95, "PBEsol on the mesh": -1.96}, "η_in_HSE06": 0.73}, {"nucleus": "¹⁴N", "count": 2, "place_Å": "-2.20 -0.40 -1.71", "from_the_nearest_atom_with_the_most_spin_Å": 3.95, "neighbours": "1 Si at 1.87 Å and 3 Al at 1.90 to 1.92 Å", "spin_on_each_atom": {"HSE06": 0.024, "DD-PBE0": 0.024, "r²SCAN": 0.025, "PBEsol": 0.026, "PBEsol on the mesh": 0.025}, "spin_in_its_sphere_in_HSE06": {"s": 0.004, "p": 0.012}, "isotropic_a_MHz": {"HSE06": 12.1, "DD-PBE0": 12.2, "r²SCAN": 13.1, "PBEsol": 12.4, "PBEsol on the mesh": 11.8}, "core's_part_of_a_in_HSE06_MHz": -0.69, "axial_b_MHz": {"HSE06": 1.1, "DD-PBE0": 1.1, "r²SCAN": 1.2, "PBEsol": 1.08, "PBEsol on the mesh": 1.07}, "principal_values_in_HSE06_MHz": [14.3, 11.1, 10.9], "axis_of_b_in_HSE06": "0.69 -0.18 0.70", "quadrupole_coupling_eQVzz/h_MHz": {"HSE06": 1.02, "DD-PBE0": 1.02, "r²SCAN": 1.03, "PBEsol": 0.97, "PBEsol on the mesh": 0.96}, "η_in_HSE06": 0.3}, {"nucleus": "²⁷Al", "count": 2, "place_Å": "0.82 4.93 1.41", "from_the_nearest_atom_with_the_most_spin_Å": 5.29, "neighbours": "4 N at 1.88 to 1.90 Å", "spin_on_each_atom": {"HSE06": 0.004, "DD-PBE0": 0.004, "r²SCAN": 0.004, "PBEsol": 0.004, "PBEsol on the mesh": 0.004}, "spin_in_its_sphere_in_HSE06": {"s": 0.001, "p": 0.001}, "isotropic_a_MHz": {"HSE06": 11.7, "DD-PBE0": 11.8, "r²SCAN": 12.6, "PBEsol": 12.8, "PBEsol on the mesh": 10.9}, "axial_b_MHz": {"HSE06": 0.71, "DD-PBE0": 0.71, "r²SCAN": 0.77, "PBEsol": 0.69, "PBEsol on the mesh": 0.69}, "principal_values_in_HSE06_MHz": [13.1, 11.0, 11.0], "axis_of_b_in_HSE06": "-0.07 0.98 0.21", "quadrupole_coupling_eQVzz/h_MHz": {"HSE06": 1.72, "DD-PBE0": 1.72, "r²SCAN": 1.7, "PBEsol": 1.67, "PBEsol on the mesh": 1.62}, "η_in_HSE06": 0.28}, {"nucleus": "²⁷Al", "count": 2, "place_Å": "-2.27 -0.45 -3.61", "from_the_nearest_atom_with_the_most_spin_Å": 5.5, "neighbours": "4 N at 1.88 to 1.90 Å", "spin_on_each_atom": {"HSE06": 0.003, "DD-PBE0": 0.003, "r²SCAN": 0.004, "PBEsol": 0.004, "PBEsol on the mesh": 0.004}, "spin_in_its_sphere_in_HSE06": {"s": 0.001, "p": 0.001, "d": 0.001}, "isotropic_a_MHz": {"HSE06": 6.58, "DD-PBE0": 6.72, "r²SCAN": 6.94, "PBEsol": 8.82, "PBEsol on the mesh": 7.93}, "axial_b_MHz": {"HSE06": 0.43, "DD-PBE0": 0.44, "r²SCAN": 0.47, "PBEsol": 0.47, "PBEsol on the mesh": 0.47}, "principal_values_in_HSE06_MHz": [7.44, 6.3, 5.99], "axis_of_b_in_HSE06": "-0.23 0.23 0.94", "quadrupole_coupling_eQVzz/h_MHz": {"HSE06": 2.37, "DD-PBE0": 2.37, "r²SCAN": 2.36, "PBEsol": 2.34, "PBEsol on the mesh": 2.26}, "η_in_HSE06": 0.25}, {"nucleus": "¹⁴N", "count": 1, "place_Å": "0.88 -0.51 -1.82", "from_the_nearest_atom_with_the_most_spin_Å": 2.93, "neighbours": "1 Si at 1.85 Å, 3 Al at 1.86 to 1.93 Å and 1 Hf at 2.93 Å", "spin_on_each_atom": {"HSE06": 0.042, "DD-PBE0": 0.042, "r²SCAN": 0.047, "PBEsol": 0.04, "PBEsol on the mesh": 0.04}, "spin_in_its_sphere_in_HSE06": {"s": 0.001, "p": 0.017}, "isotropic_a_MHz": {"HSE06": 2.9, "DD-PBE0": 2.87, "r²SCAN": 6.43, "PBEsol": 0.89, "PBEsol on the mesh": 1.06}, "core's_part_of_a_in_HSE06_MHz": -1.39, "axial_b_MHz": {"HSE06": 1.33, "DD-PBE0": 1.34, "r²SCAN": 1.3, "PBEsol": 1.31, "PBEsol on the mesh": 1.35}, "principal_values_in_HSE06_MHz": [5.56, 2.08, 1.05], "axis_of_b_in_HSE06": "0.50 0.87 0.00", "quadrupole_coupling_eQVzz/h_MHz": {"HSE06": 0.74, "DD-PBE0": 0.74, "r²SCAN": 0.73, "PBEsol": 0.66, "PBEsol on the mesh": 0.69}, "η_in_HSE06": 0.11}, {"nucleus": "¹⁴N", "count": 2, "place_Å": "0.81 -2.42 0.75", "from_the_nearest_atom_with_the_most_spin_Å": 2.11, "neighbours": "3 Al at 1.86 to 1.89 Å and 1 Hf at 2.11 Å", "spin_on_each_atom": {"HSE06": 0.042, "DD-PBE0": 0.042, "r²SCAN": 0.043, "PBEsol": 0.042, "PBEsol on the mesh": 0.042}, "spin_in_its_sphere_in_HSE06": {"s": 0.001, "p": 0.011}, "isotropic_a_MHz": {"HSE06": 1.73, "DD-PBE0": 1.75, "r²SCAN": 3.92, "PBEsol": 1.32, "PBEsol on the mesh": 1.37}, "core's_part_of_a_in_HSE06_MHz": -0.91, "axial_b_MHz": {"HSE06": 1.43, "DD-PBE0": 1.43, "r²SCAN": 1.43, "PBEsol": 1.38, "PBEsol on the mesh": 1.38}, "principal_values_in_HSE06_MHz": [4.58, 0.42, 0.18], "axis_of_b_in_HSE06": "0.42 -0.17 0.89", "quadrupole_coupling_eQVzz/h_MHz": {"HSE06": -0.91, "DD-PBE0": -0.91, "r²SCAN": -0.88, "PBEsol": -0.85, "PBEsol on the mesh": -0.87}, "η_in_HSE06": 0.47}], "agreement_between_methods": {"about": "Each is against HSE06. The overlap is 1 − Σ|s − s′|/Σ(|s| + |s′|) over all atoms, and is 1 where their spins are the same. The counts and the mean are over the shells above that have a principal value of 5 MHz or more in HSE06, and the mean is of the changes' sizes, in the principal value whose axis lies nearest to that of HSE06's largest. DD-PBE0 has nearly HSE06's share of exact exchange in this host, so their agreement is little test.", "DD-PBE0": {"overlap_of_the_atoms'_spins": 1.0, "shells_with_the_same_sign_of_a": "7 of 7", "same_strongest_shell": true, "mean_change_in_the_largest_principal_value_percent": 1}, "r²SCAN": {"overlap_of_the_atoms'_spins": 0.98, "shells_with_the_same_sign_of_a": "7 of 7", "same_strongest_shell": true, "mean_change_in_the_largest_principal_value_percent": 20}, "PBEsol": {"overlap_of_the_atoms'_spins": 0.96, "shells_with_the_same_sign_of_a": "7 of 7", "same_strongest_shell": true, "mean_change_in_the_largest_principal_value_percent": 21}}, "host_crystal": {"space_group": "P6_3mc", "primitive_cell_Å": ["3.1071 0.0000 0.0000", "-1.5536 2.6908 0.0000", "0.0000 0.0000 4.9789"], "supercell_matrix": [[-4, 0, 0], [1, -2, 2], [2, 5, 0]], "nearest_image_Å": 12.4}, "run_times": ["a rough start in PBEsol or PBEsol+U, an HSE06 relaxation, and the couplings in HSE06 and then in the three other methods, and in PBEsol on a mesh, in VASP (160 atoms): 2,934 s on 16 vCPUs (Intel Xeon)."]}